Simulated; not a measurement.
{"formula": "C2H9NO6P2", "space_group": "P-1", "property": "band gap", "method": {"name": "HSE06, without phonons or spin–orbit coupling, but for the values that name the coupling", "program": "dft"}, "notes": ["Coordinates of k are in the reciprocal axes of the conventional cell."], "values": {"band_gap_eV": 7.53, "gap_type": "indirect", "valence_top_at": "zone-boundary point k = (0, 0.5, 0)", "conduction_bottom_at": "Γ", "least_direct_gap_eV": 7.6, "least_direct_gap_at": "Γ", "band_gap_with_spin_orbit_eV": 7.53}, "structure": {"cell": {"a": 5.51, "b": 5.865, "c": 11.196, "alpha": 83.16, "beta": 82.23, "gamma": 76.93}, "sites": [["C", "2i", 0.1104, 0.8265, 0.6396], ["C", "2i", 0.2004, 0.6448, 0.7425], ["H", "1a", 0, 0, 0], ["H", "1e", 0.5, 0.5, 0], ["H", "2i", 0.0352, 0.3953, 0.8621], ["H", "2i", 0.0524, 0.0443, 0.3267], ["H", "2i", 0.0585, 0.7421, 0.5678], ["H", "2i", 0.0633, 0.5517, 0.2752], ["H", "2i", 0.1695, 0.3561, 0.1774], ["H", "2i", 0.2585, 0.9181, 0.6023], ["H", "2i", 0.338, 0.3536, 0.5138], ["H", "2i", 0.4543, 0.9288, 0.1956], ["P", "2i", 0.2852, 0.7785, 0.8684], ["P", "2i", 0.4631, 0.4199, 0.6812], ["O", "2i", 0.075, 0.9924, 0.8942], ["O", "2i", 0.2933, 0.5894, 0.9749], ["O", "2i", 0.3391, 0.2846, 0.6029], ["O", "2i", 0.3368, 0.4668, 0.3889], ["O", "2i", 0.4427, 0.7457, 0.2108], ["O", "2i", 0.4624, 0.1579, 0.1742], ["N", "2i", 0.0091, 0.4772, 0.2073]], "relaxed_in": "r²SCAN+rVV10", "starting_structure": "a measured one from the Crystallography Open Database"}, "ground_state": {"method": "r²SCAN+rVV10", "program": "dft", "energy_above_hull_meV_per_atom": 76, "band_gap_eV": 6.35, "magnetic_order": "none"}, "notes_on_the_results": {"notes": ["Spin–orbit coupling doesn't change the gap in r²SCAN on this structure, and so is taken not to change HSE06's."], "on_the_method": {"known_error": "In our tests on 19 crystals other than halides to which it gave over 6 eV, HSE06 missed the measured gap, mostly an edge of absorption, by 0.65 eV on average, and was usually too narrow."}}, "run_times": {"this_property": ["HSE06 single point with band energies (40 atoms, 18 k-points, bands at 6 k-points): 28 s on 16 vCPUs (AMD EPYC).", "r²SCAN single point, 2 runs (40 atoms): 8 s (32 k-points) and 16 s (140 k-points) on 16 vCPUs (AMD EPYC).", "r²SCAN single point with band energies, 2 runs (40 atoms, 32 k-points): 12 s (bands at 29 k-points) and 22 s (bands at 134 k-points) on 16 vCPUs (AMD EPYC).", "r²SCAN+SOC single point with band energies (40 atoms, 32 k-points, with a search for the band edges over many further k-points): 24 s on 16 vCPUs (AMD EPYC).", "Together these used 29 vCPU-minutes.", "Of these, the runs added for a study of the band edges with spin–orbit coupling (methods run: r²SCAN, r²SCAN+SOC) used 22 vCPU-minutes.", "A calculation may also rest on runs that weren't added for it."]}}